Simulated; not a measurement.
{"property": "how strain changes a hop's barrier", "host": "fcc Pt", "formula": "Pt", "defect": "Ge on a site of Pt paired with a vacancy of Pt", "symbol": "Ge_Pt–v_Pt", "method": "Plane-wave PAW DFT, in a supercell of 108 sites with 4×4×4 k-points, Methfessel–Paxton smearing of 0.2 eV and the defect's own symmetry, at 0 K and without vibrations, dispersion or spin–orbit coupling. The starts are the lowest form and the highest saddle of the lowest path for long-range travel that a search with elastic bands had found in r²SCAN, without strain and with an older build. That path keeps the vacancy within 4.0 Å of the guest. PBEsol relaxed the atoms to 0.005 eV/Å without strain, and to 0.01 at each strain of the series. The saddle, to twice those forces, came from a minimum-mode search on 2×2×2 k-points that tested its curvature and order once but not its ends, and was mostly followed by relaxations across that mode and our own Newton steps along it. r²SCAN and RPBE each moved the atoms again, without strain. Each method has its own lattice and elastic constants, and its cutoff's middle is 390 eV in PBEsol, 570 eV in r²SCAN and 390 eV in RPBE. Each relaxed cell was searched for lower electronic states of that symmetry. A strained one starts from the unstrained structure and magnetic order, so another form may come lower under strain. Dipoles come from the stress less the perfect supercell's, averaged over the defect's own symmetry.", "known_error": "This kind missed its check against measurements. The main methods missed five measured migration volumes, all small and four of them in metals, by 93% of their mean size on average, and one in its sign. PBEsol came within 15% on average of ten activation volumes of diffusion in Cu, Ag, Au and Al, but those are mostly the vacancy's formation. Five interstitials' anisotropies at rest in bcc metals came within 4% on average, though four were measured only as one range. No compound or saddle's anisotropy was checked. The k-mesh suits the barrier and the migration volume, in which its error mostly cancels, but is coarse for each state's own relaxation volume and dipole. ", "definitions": "Strain and stress are positive in tension. The conventional cell's a lies along x and its b in the plane of x and y, and tensors are listed as xx, yy, zz, yz, xz and xy. The elastic dipole is minus the formation energy's slope in the strain, with the atoms' chemical potentials fixed. The relaxation volume is that energy's slope in the pressure, where 1 Å³ is 6.24 meV/GPa. It's the crystal's change of volume at a fixed number of sites. An atom's listed neighbours are only its nearest, and may leave out bonds that are over about a tenth longer. So these volumes and the series leave out the new site that a vacancy's atom may take elsewhere, which its formation volume and enthalpy would include. The barrier is the saddle's energy over the lowest form's, which needn't lie beside it, and leaves out the defect's formation. The migration dipole is the saddle's less the mean over the lowest form's orientations, and a positive migration volume means that pressure raises the barrier. Under biaxial strain the crystal is a film on the named plane with a free face, and under uniaxial stress a bar along the named direction with free sides, both by linear elasticity. Slopes are for the printed orientation under each equivalent plane or direction. The series takes at each sign the one that lowers the energy most, as if the defect could turn, and does so for the form and the saddle separately, so it gives the easiest copy of this hop, which needn't be enough for long-range travel. The barrier's slopes hold only while a strain splits the lowest form's orientations by less than kT.", "notes": ["r²SCAN has no value for the lowest form, since the perfect supercell fell into another electronic state.", "r²SCAN has no value for the saddle, since the perfect supercell fell into another electronic state."], "host_crystal": {"space_group": "Fm-3m", "a_b_c_Å": {"PBEsol": [3.918, 3.918, 3.918], "r²SCAN": [3.94, 3.94, 3.94], "RPBE": [3.992, 3.992, 3.992]}, "volume_per_atom_Å3": {"PBEsol": 15.03, "r²SCAN": 15.29, "RPBE": 15.91}, "bulk_modulus_GPa": {"PBEsol": 288, "r²SCAN": 272, "RPBE": 231}, "elastic_constants_in_PBEsol_GPa": {"C11": 359, "C12": 253, "C44": 76}}, "lowest_form": {"structure_in_PBEsol": {"point_group_within_0.04_Å": "mm2", "in_words": "One Ge has 4 Pt at 2.60 Å and 7 Pt at 2.78 to 2.89 Å, and lies 0.19 Å from a site of Pt, which in the perfect crystal has 12 neighbours at a mean 2.77 Å. A site of Pt, which in the perfect crystal has 12 neighbours at a mean 2.77 Å, is empty, with 1 Ge at 2.58 Å and 11 Pt at 2.69 to 2.72 Å from its middle.", "nearest_atoms_Å": ["Ge -0.91 -0.91 0.00", "Pt 0.89 -1.01 1.88", "Pt -1.01 0.89 1.88", "Pt 0.89 -1.01 -1.88", "Pt -1.01 0.89 -1.88", "Pt 0.90 2.81 1.91", "Pt 2.82 2.82 0.00", "Pt 2.81 0.90 1.91", "Pt 0.90 2.81 -1.91", "Pt 2.81 0.90 -1.91", "Pt -1.01 2.84 0.00", "Pt 2.84 -1.01 0.00", "Pt -3.01 0.91 0.00", "Pt 0.91 -3.01 0.00", "Pt -2.97 -1.03 1.93", "Pt -1.03 -2.97 1.93", "Pt -2.97 -1.03 -1.93", "Pt -1.03 -2.97 -1.93", "Pt -2.96 -2.96 0.00"]}, "Bader_charges_and_volumes_in_PBEsol": "Ge +0.85 e and 11.9 Å³", "elastic_dipole_eV": {"PBEsol": [-12.5, -12.5, -13.1, 0.0, 0.0, -1.2], "RPBE": [-10.2, -10.2, -10.7, 0.0, 0.0, -1.1]}, "relaxation_volume_Å3": {"PBEsol": -7.1, "RPBE": -7.2}}, "saddle": {"structure_in_PBEsol": {"point_group_within_0.04_Å": "m", "in_words": "One Ge has 1 Pt at 2.37 Å and 7 Pt at 2.52 to 2.71 Å, and lies 0.35 Å from a site of Pt, which in the perfect crystal has 12 neighbours at a mean 2.77 Å. One Pt lies between the sites, with 1 Ge at 2.37 Å and 5 Pt at 2.55 to 2.78 Å. A site of Pt, which in the perfect crystal has 12 neighbours at a mean 2.77 Å, is empty, with 10 Pt at 2.66 to 2.88 Å and 1 Ge at 3.06 Å from its middle. A second has the same distances.", "nearest_atoms_Å": ["Ge -0.73 -1.66 0.73", "Pt 0.10 0.40 -0.10", "Pt -2.65 -3.29 0.65", "Pt -0.65 -3.29 2.65", "Pt 1.36 -1.42 -1.36", "Pt -0.69 2.72 0.69", "Pt 1.31 -3.29 0.65", "Pt -0.65 -3.29 -1.31", "Pt -2.58 -1.27 2.58", "Pt 1.25 -1.26 2.52", "Pt -2.52 -1.26 -1.25", "Pt 3.17 0.63 2.55", "Pt -2.55 0.63 -3.17", "Pt 1.25 0.61 -3.18", "Pt 1.24 2.53 -1.24", "Pt 3.18 0.61 -1.25", "Pt 3.18 2.55 0.65", "Pt -0.65 2.55 -3.18", "Pt -2.57 0.68 0.63", "Pt -0.63 0.68 2.57"]}, "Bader_charges_and_volumes_in_PBEsol": "Ge +0.90 e and 10.5 Å³; Pt -0.11 e and 18.2 Å³", "elastic_dipole_eV": {"PBEsol": [-10.4, -4.7, -10.4, 1.7, -0.7, -1.7], "RPBE": [-7.9, -3.6, -7.9, 1.4, -0.4, -1.4]}, "relaxation_volume_Å3": {"PBEsol": -4.7, "RPBE": -4.5}}, "hop": {"largest_moves_between_its_ends": "Pt by (1.8, 0.0, 1.8) Å", "barrier_eV": {"PBEsol": 0.96, "RPBE": 0.75}, "migration_dipole_eV": {"PBEsol": [2.2, 8.0, 2.2, 1.7, -0.7, -1.7], "RPBE": [2.5, 6.8, 2.5, 1.4, -0.4, -1.4]}, "migration_volume_Å3": {"PBEsol": 2.3, "RPBE": 2.7}, "slopes_of_the_barrier": {"meV_per_%_of_biaxial_strain": {"(1 1 1), (1 -1 1)": {"PBEsol": -42, "RPBE": -36}, "(1 -1 -1)": {"PBEsol": 27, "RPBE": 19}, "(1 1 -1)": {"PBEsol": -73, "RPBE": -64}}, "meV_per_%_of_strain_under_uniaxial_stress": {"[1 0 0], [0 0 1]": {"PBEsol": 20, "RPBE": 14}, "[0 1 0]": {"PBEsol": -62, "RPBE": -48}}}, "classical_rates_with_an_assumed_prefactor_of_1e13_per_s": {"at_400_°C": {"log10_of_hops_per_s": {"PBEsol": 5.8, "RPBE": 7.4}, "factor_at_1_GPa_of_pressure": {"PBEsol": 0.78, "RPBE": 0.75}, "range_of_the_methods_in_decades": 1.6}}}, "agreement_of_the_methods": "Each of the defect's volumes and slopes has 2 methods. Of the 8 that aren't close to zero, they agree on every sign, and their range is a median 15% of the largest size.", "series_in_PBEsol": {"hydrostatic_pressure": {"volume_change_%": [-1.5, 0.0, 1.5], "pressure_GPa": [4.5, 0.0, -4.13], "lowest_form": {"mean_distance_from_Ge_to_its_11_nearest_Pt_Å": [2.725, 2.743, 2.761], "mean_distance_from_an_empty_site_of_Pt_to_its_neighbours_Å": [2.672, 2.686, 2.7]}, "saddle": {"mean_distance_from_Ge_to_its_6_nearest_Pt_Å": [2.537, 2.544, 2.551], "mean_distance_from_an_empty_site_of_Pt_to_its_neighbours_less_any_that_has_left_its_site_Å": [2.744, 2.76, 2.776]}, "barrier_eV": [1.025, 0.962, 0.9]}, "biaxial_strain_on_(1 1 1)_unless_another_is_named": {"strain_%": [-2.0, -1.0, 0.0, 1.0, 2.0], "stress_GPa": [-8.05, -3.65, 0.0, 3.17, 6.1], "volume_change_per_unit_strain": 0.78, "lowest_form": {"plane": ["(1 -1 -1)", "(1 -1 -1)", null, "(1 1 1)", "(1 1 1)"], "mean_distance_from_Ge_to_its_11_nearest_Pt_Å": [2.725, 2.733, 2.743, 2.754, 2.768], "mean_distance_from_an_empty_site_of_Pt_to_its_neighbours_Å": [2.67, 2.678, 2.686, 2.693, 2.699]}, "saddle": {"plane": ["(1 -1 -1)", "(1 -1 -1)", null, "(1 1 -1)", "(1 1 -1)"], "mean_distance_from_Ge_to_its_6_nearest_Pt_Å": [2.541, 2.542, 2.544, 2.545, 2.55], "mean_distance_from_an_empty_site_of_Pt_to_its_neighbours_less_any_that_has_left_its_site_Å": [2.746, 2.753, 2.76, 2.768, 2.775]}, "barrier_eV": [0.949, 0.956, 0.962, 0.915, 0.879]}, "uniaxial_stress_along_[1 0 0]_unless_another_is_named": {"strain_%": [-1.0, 0.0, 1.0], "stress_GPa": [-1.44, 0.0, 1.56], "volume_change_per_unit_strain": 0.17, "lowest_form": {"direction": ["[0 0 1]", null, "[1 0 0]"], "mean_distance_from_Ge_to_its_11_nearest_Pt_Å": [2.737, 2.743, 2.743], "mean_distance_from_an_empty_site_of_Pt_to_its_neighbours_Å": [2.684, 2.686, 2.688]}, "saddle": {"direction": ["[1 0 0]", null, "[0 1 0]"], "mean_distance_from_Ge_to_its_6_nearest_Pt_Å": [2.547, 2.544, 2.552], "mean_distance_from_an_empty_site_of_Pt_to_its_neighbours_less_any_that_has_left_its_site_Å": [2.758, 2.76, 2.761]}, "barrier_eV": [0.947, 0.962, 0.904]}}, "run_times": ["PBEsol relaxation and search for lower states of the perfect supercell, in the DFT code (108 atoms): 98 s on 32 vCPUs (AMD EPYC).", "PBEsol relaxation and search for lower states, in the DFT code (107 atoms): 722 s on 32 vCPUs (Intel Xeon).", "PBEsol relaxations and searches for lower states under strain of the perfect supercell, in the DFT code, 7 runs (108 atoms): 255 to 764 s each on 32 vCPUs (AMD EPYC, AMD EPYC 9755).", "PBEsol relaxations and searches for lower states under strain, in the DFT code, 3 runs (107 atoms): 657 to 2,493 s each on 32 vCPUs (AMD EPYC, AMD EPYC 9755, Intel Xeon).", "PBEsol saddle search, in the DFT code (107 atoms): 753 s on 32 vCPUs (Intel Xeon).", "PBEsol saddle search and search for lower states, in the DFT code (107 atoms): 574 s on 32 vCPUs (Intel Xeon).", "PBEsol saddle searches and searches for lower states under strain, in the DFT code, 3 runs (107 atoms): 951 to 2,789 s each on 32 vCPUs (AMD EPYC, Intel Xeon).", "PBEsol saddle searches and searches for lower states under strain, in the DFT code, in which at least one calculation stopped for want of memory (107 atoms): 615 s on 32 vCPUs (AMD EPYC).", "r²SCAN relaxation and search for lower states of the perfect supercell, in the DFT code (108 atoms): 297 s on 32 vCPUs (AMD EPYC).", "r²SCAN relaxation and search for lower states, in the DFT code (107 atoms): 2,883 s on 32 vCPUs (AMD EPYC 9755).", "r²SCAN saddle search and search for lower states, in the DFT code (107 atoms): 2,878 s on 32 vCPUs (AMD EPYC 9755).", "RPBE relaxation and search for lower states of the perfect supercell, in the DFT code (108 atoms): 120 s on 32 vCPUs (AMD EPYC).", "RPBE relaxation and search for lower states, in the DFT code (107 atoms): 1,321 s on 32 vCPUs (AMD EPYC 9755).", "RPBE saddle search and search for lower states, in the DFT code (107 atoms): 1,160 s on 32 vCPUs (AMD EPYC 9755)."]}